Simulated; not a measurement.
{"material": "amorphous SiO₂/largely crystalline HfO₂ with an oxide layer of 50% Ga and 50% In", "family": "dipole layers between amorphous silica and largely crystalline hafnia", "design": {"dopant": "Ga", "codopant": "In", "share": 50}, "added_cations_1e14_per_cm2": {"Ga": 3.63, "In": 3.63}, "method": "Learned potentials made this structure. NEP89 quenched the two films, and PET-MAD relaxed them, and then, with every mass set to 25 u, melted the middle of the stack at 5000 K, held it at 3200 K for 4.5 ps, cooled it to 1400 K in 9 ps and then to 100 K, and relaxed it. r²SCAN at 500 eV (PAW, Γ point, dipole correction) then relaxed it for up to 12 steps, towards 0.12 eV/Å. Atoms tagged 0 stayed where the potentials put them, and those tagged 2 moved as one body. The undoped stacks' and crystalline oxides' values were calculated beforehand in the DFT code, with the same PAW files. A threshold shift is the vacuum step of a blank, which is the same stack with a layer of HfO₂, less this stack's.", "check_against_measurements": "This method missed its check: for six elements, differences between mean shifts were 0.32 V off, where 0.25 was allowed and predicting no change gives 0.44. That supports a large change's direction, and not its size. The other quantities are unchecked. No measured shift was compared for Ga. No measured shift was compared for In.", "limits": "There is no silicon channel, gate metal or fixed charge, and the layer was put at the interface by hand. The potentials have no explicit long-range electrostatics. PET-MAD's energies favour large dipoles more than r²SCAN's do, so it probably exaggerates differences between layers. The slab's free faces can set its gap. The melt's height is fixed by an assumed volume for each oxide, which the added thickness mostly repeats.", "note": "This is one small glass. Its step scatters from glass to glass by 0.6 to 1.2 V, depending on the layer, so only the mean of many is a prediction. A state's shares are as the DFT code divides it among the atoms, and another division would give other shares.", "zero_of_the_shifts": "The blank only adds HfO₂ to HfO₂, which should shift nothing, yet its vacuum step lies 0.26 ± 0.05 V from that of the stack with no layer, for an unknown cause. So the zero of these shifts is unsure by about that much, and those from the blank were mostly more negative than the measured ones. This layer's mean shift is negative from the blank and positive from the stack with no layer, so the calculation doesn't show which way it moves a threshold.", "threshold_shift_of_all_cells_V": {"mean": -0.091, "standard_error": 0.069, "cells": 128, "mean_from_the_stack_with_no_layer": 0.173}, "r2SCAN": {"vacuum_step_hafnia_less_silica_eV": -2.048, "slab_gap_eV": 2.907, "highest_filled_state_shares": {"Si": 0.02, "O": 0.96, "Hf": 0.01, "In": 0.01, "Ga": 0.01}, "lowest_empty_state_shares": {"Si": 0.01, "O": 0.53, "Hf": 0.04, "In": 0.32, "Ga": 0.1}, "threshold_shift_V": 0.207, "largest_force_left_eV_per_angstrom": 0.047, "dopants": {"Ga": {"effective_coordination_number": 4.09, "oxygen_bond_angstrom": 1.871, "share_of_its_oxygens_on_Si": 0.27, "share_of_its_oxygens_on_Hf": 0.53}, "In": {"effective_coordination_number": 3.98, "oxygen_bond_angstrom": 2.102, "share_of_its_oxygens_on_Si": 0.21, "share_of_its_oxygens_on_Hf": 0.57}}, "Si_O_Si_bridges": 44, "oxygens_on_one_Si": 8, "O_O_bonds": 0}, "structure_from_the_learned_potentials": {"cell_angstrom": [10.5, 10.5, 29.0], "elements": "Si O O O O Si Si O O O Si O Si O O Si Si O Si Si O O O O O O O Si O O Si O O O O O O O Si O Si Si O O Si O Si O O O O Si O O O O Si O O O Si O O Si O O Si O O Si Si Si O O O O Hf O O Hf Hf O O O O O Hf O O O O O Hf O O O Hf O O O O O O Hf O O Hf Hf Hf O O O O O Hf O O Hf Hf Hf O O Hf O O Hf O O O O Hf Hf O O Hf O Hf O Hf Hf O Hf Hf O In O O O O O O O Ga In O Ga In O Ga O Ga O O In", "tags": "11111010010010001101010101001101001111001001101010010010000111100101101111211121121112111212112221221111212212122111111222222121212211222212222211111111111111111111", "positions_angstrom": [[7.985, 5.265, 11.284], [7.374, 8.97, 11.928], [1.876, 0.626, 11.937], [10.18, 9.551, 11.72], [8.179, 5.011, 12.856], [1.683, 9.349, 5.974], [9.102, 7.095, 9.539], [3.358, 4.165, 8.569], [4.925, 0.256, 5.731], [8.622, 8.614, 9.831], [9.61, 0.079, 6.158], [5.833, 0.377, 8.198], [3.269, 2.038, 16.0], [0.012, 7.313, 8.85], [5.95, 8.423, 5.402], [5.747, 9.278, 8.468], [7.792, 2.202, 10.088], [2.412, 3.147, 15.174], [7.364, 8.308, 6.246], [5.737, 2.191, 12.309], [2.105, 6.207, 7.817], [9.75, 3.693, 14.425], [8.967, 1.576, 5.98], [2.189, 3.286, 12.059], [4.511, 8.769, 7.522], [5.683, 8.781, 9.973], [7.072, 8.589, 7.829], [4.584, 9.181, 5.928], [8.475, 0.762, 10.644], [3.048, 2.303, 17.624], [1.116, 0.447, 8.279], [10.478, 2.572, 16.741], [8.209, 4.13, 6.67], [3.106, 8.949, 5.25], [0.4, 5.149, 12.69], [2.796, 5.979, 12.328], [6.299, 2.075, 10.757], [4.221, 1.565, 12.37], [8.014, 2.541, 6.902], [8.266, 6.064, 8.57], [1.241, 9.789, 11.235], [0.682, 6.831, 7.445], [0.907, 7.991, 6.367], [2.22, 8.488, 11.434], [6.222, 7.942, 11.275], [1.533, 2.036, 8.264], [8.654, 9.672, 11.075], [8.243, 2.182, 8.474], [1.539, 5.024, 10.221], [2.145, 10.183, 7.285], [6.48, 2.259, 6.494], [2.866, 1.877, 11.562], [10.131, 0.107, 7.715], [10.202, 5.732, 6.789], [6.591, 1.274, 13.332], [7.892, 6.78, 6.077], [8.597, 5.654, 7.02], [3.987, 2.076, 7.304], [8.492, 9.428, 5.838], [9.254, 6.202, 10.863], [1.713, 4.84, 11.836], [3.561, 6.614, 9.955], [8.113, 3.785, 10.541], [5.31, 1.259, 6.935], [0.48, 10.253, 5.28], [3.324, 1.97, 9.998], [3.064, 2.584, 8.502], [1.217, 10.206, 9.684], [4.783, 7.766, 12.064], [2.675, 5.5, 9.137], [3.331, 7.266, 11.463], [9.59, 5.1, 13.674], [0.319, 7.815, 19.742], [2.204, 7.764, 17.824], [2.045, 9.265, 21.936], [6.985, 4.294, 16.051], [5.556, 6.724, 19.609], [3.75, 7.846, 19.878], [9.043, 9.265, 21.934], [3.776, 9.177, 18.405], [0.312, 9.274, 18.321], [3.795, 8.939, 23.748], [0.473, 5.757, 16.638], [2.13, 4.835, 18.324], [0.354, 0.11, 20.091], [2.04, 1.293, 21.734], [0.108, 4.143, 18.069], [3.748, 2.565, 20.067], [3.808, 5.365, 20.142], [5.544, 4.014, 21.934], [5.388, 5.297, 18.157], [9.045, 4.017, 21.938], [2.006, 6.536, 19.56], [0.39, 0.932, 14.54], [3.793, 1.246, 23.689], [0.293, 6.498, 23.699], [3.795, 10.378, 22.218], [0.16, 5.337, 19.952], [7.294, 6.497, 23.694], [2.045, 4.017, 21.933], [8.879, 5.458, 17.894], [5.328, 9.119, 15.784], [3.811, 0.017, 20.069], [5.501, 1.22, 19.638], [0.296, 3.687, 23.748], [5.547, 10.297, 18.202], [5.544, 7.793, 23.324], [0.293, 10.38, 22.219], [7.155, 4.243, 17.959], [7.292, 3.687, 23.75], [0.557, 2.597, 19.427], [0.293, 8.941, 23.748], [9.042, 1.293, 21.738], [9.143, 0.049, 18.186], [3.937, 3.93, 18.65], [9.482, 6.441, 14.561], [7.56, 0.014, 16.084], [9.205, 1.415, 19.649], [8.978, 6.767, 19.559], [9.043, 7.793, 23.325], [9.045, 6.544, 21.74], [3.795, 6.497, 23.696], [5.543, 2.542, 23.324], [5.541, 1.292, 21.738], [0.293, 1.247, 23.691], [2.119, 1.372, 19.58], [7.292, 8.938, 23.749], [5.804, 2.797, 18.486], [5.542, 6.54, 21.741], [7.344, 0.586, 20.124], [9.044, 2.542, 23.324], [2.043, 7.794, 23.328], [8.646, 3.036, 18.666], [7.284, 5.419, 20.019], [0.294, 5.132, 22.225], [5.545, 9.264, 21.932], [3.795, 5.131, 22.223], [7.294, 1.246, 23.695], [7.122, 9.001, 17.477], [7.294, 5.129, 22.222], [2.042, 6.544, 21.743], [2.044, 2.542, 23.32], [7.295, 10.38, 22.221], [3.794, 3.688, 23.748], [9.46, 0.737, 16.102], [2.226, 8.375, 14.587], [5.623, 3.74, 12.795], [0.272, 9.527, 16.318], [9.184, 7.976, 17.735], [3.051, 0.494, 15.599], [6.757, 6.391, 11.044], [4.276, 5.971, 15.423], [1.574, 9.996, 15.076], [5.427, 4.218, 14.74], [7.274, 7.329, 16.255], [0.654, 2.74, 14.96], [5.783, 0.422, 14.964], [2.08, 10.345, 18.222], [5.429, 7.288, 15.927], [5.243, 7.792, 17.813], [9.168, 6.629, 16.33], [4.846, 2.312, 15.613], [7.249, 7.967, 19.426], [2.066, 6.804, 15.823]]}, "structure_after_r2SCAN": {"cell_angstrom": [10.5, 10.5, 29.0], "elements": "Si O O O O Si Si O O O Si O Si O O Si Si O Si Si O O O O O O O Si O O Si O O O O O O O Si O Si Si O O Si O Si O O O O Si O O O O Si O O O Si O O Si O O Si O O Si Si Si O O O O Hf O O Hf Hf O O O O O Hf O O O O O Hf O O O Hf O O O O O O Hf O O Hf Hf Hf O O O O O Hf O O Hf Hf Hf O O Hf O O Hf O O O O Hf Hf O O Hf O Hf O Hf Hf O Hf Hf O In O O O O O O O Ga In O Ga In O Ga O Ga O O In", "tags": "11111010010010001101010101001101001111001001101010010010000111100101101111211121121112111212112221221111212212122111111222222121212211222212222211111111111111111111", "positions_angstrom": [[8.033, 5.216, 11.344], [7.399, 8.955, 11.946], [1.925, 0.608, 11.906], [10.206, 9.536, 11.73], [8.296, 4.901, 12.911], [1.683, 9.349, 5.974], [9.112, 7.064, 9.553], [3.358, 4.165, 8.569], [4.925, 0.256, 5.731], [8.628, 8.578, 9.858], [9.61, 0.079, 6.158], [5.833, 0.377, 8.198], [3.613, 1.831, 15.979], [0.012, 7.313, 8.85], [5.95, 8.423, 5.402], [5.747, 9.278, 8.468], [7.829, 2.17, 10.084], [2.731, 2.916, 15.154], [7.364, 8.308, 6.246], [5.816, 2.06, 12.285], [2.105, 6.207, 7.817], [10.025, 3.444, 14.313], [8.967, 1.576, 5.98], [2.308, 3.251, 12.058], [4.511, 8.769, 7.522], [5.721, 8.75, 9.971], [7.072, 8.589, 7.829], [4.584, 9.181, 5.928], [8.529, 0.738, 10.635], [3.384, 2.067, 17.605], [1.116, 0.447, 8.279], [10.805, 2.388, 16.676], [8.209, 4.13, 6.67], [3.106, 8.949, 5.25], [0.457, 5.051, 12.594], [2.845, 5.946, 12.322], [6.331, 1.993, 10.72], [4.291, 1.477, 12.344], [8.014, 2.541, 6.902], [8.266, 6.064, 8.57], [1.261, 9.778, 11.226], [0.682, 6.831, 7.445], [0.907, 7.991, 6.367], [2.232, 8.468, 11.448], [6.252, 7.92, 11.286], [1.533, 2.036, 8.264], [8.68, 9.652, 11.083], [8.243, 2.182, 8.474], [1.562, 4.988, 10.211], [2.145, 10.183, 7.285], [6.48, 2.259, 6.494], [2.944, 1.831, 11.542], [10.131, 0.107, 7.715], [10.202, 5.732, 6.789], [6.691, 1.119, 13.272], [7.892, 6.78, 6.077], [8.597, 5.654, 7.02], [3.987, 2.076, 7.304], [8.492, 9.428, 5.838], [9.276, 6.162, 10.872], [1.802, 4.786, 11.807], [3.563, 6.612, 9.955], [8.135, 3.742, 10.582], [5.31, 1.259, 6.935], [0.48, 10.253, 5.28], [3.366, 1.946, 9.976], [3.064, 2.584, 8.502], [1.216, 10.19, 9.677], [4.804, 7.756, 12.057], [2.675, 5.5, 9.137], [3.352, 7.255, 11.469], [9.756, 4.892, 13.662], [0.692, 7.56, 19.728], [2.568, 7.511, 17.826], [2.433, 9.013, 21.918], [7.384, 4.025, 16.042], [5.933, 6.472, 19.588], [4.124, 7.586, 19.889], [9.431, 9.013, 21.917], [4.136, 8.916, 18.421], [0.696, 9.021, 18.302], [4.183, 8.686, 23.731], [0.84, 5.503, 16.615], [2.516, 4.592, 18.316], [0.738, -0.148, 20.074], [2.428, 1.04, 21.717], [0.488, 3.898, 18.041], [4.134, 2.305, 20.043], [4.2, 5.097, 20.123], [5.932, 3.761, 21.917], [5.778, 5.044, 18.14], [9.433, 3.765, 21.92], [2.38, 6.277, 19.548], [0.788, 0.708, 14.545], [4.181, 0.994, 23.671], [0.681, 6.246, 23.681], [4.183, 10.126, 22.2], [0.538, 5.081, 19.94], [7.682, 6.245, 23.676], [2.433, 3.764, 21.915], [9.255, 5.214, 17.895], [5.836, 8.865, 15.744], [4.195, -0.238, 20.058], [5.892, 0.955, 19.617], [0.684, 3.435, 23.73], [5.902, 10.047, 18.175], [5.932, 7.54, 23.307], [0.681, 10.128, 22.201], [7.54, 3.985, 17.951], [7.68, 3.435, 23.732], [0.945, 2.329, 19.376], [0.681, 8.688, 23.73], [9.43, 1.041, 21.72], [9.552, -0.166, 18.15], [4.323, 3.672, 18.633], [9.749, 6.196, 14.599], [7.917, -0.17, 16.071], [9.596, 1.167, 19.631], [9.349, 6.524, 19.553], [9.431, 7.541, 23.307], [9.433, 6.292, 21.723], [4.183, 6.244, 23.679], [5.931, 2.289, 23.306], [5.929, 1.04, 21.72], [0.681, 0.994, 23.673], [2.504, 1.122, 19.554], [7.68, 8.686, 23.731], [6.199, 2.544, 18.495], [5.93, 6.288, 21.723], [7.732, 0.317, 20.096], [9.432, 2.289, 23.306], [2.431, 7.542, 23.31], [9.038, 2.802, 18.68], [7.666, 5.172, 20.01], [0.682, 4.88, 22.208], [5.933, 9.011, 21.914], [4.183, 4.878, 22.205], [7.682, 0.993, 23.677], [7.468, 8.776, 17.417], [7.682, 4.876, 22.205], [2.43, 6.292, 21.726], [2.432, 2.289, 23.302], [7.683, 10.127, 22.203], [4.182, 3.435, 23.73], [9.843, 0.497, 16.076], [2.644, 8.144, 14.632], [5.77, 3.605, 12.789], [0.658, 9.288, 16.3], [9.556, 7.748, 17.727], [3.474, 0.271, 15.568], [6.798, 6.352, 11.147], [4.624, 5.733, 15.442], [1.978, 9.769, 15.086], [5.815, 4.003, 14.75], [7.625, 7.044, 16.299], [0.967, 2.549, 14.889], [6.103, 0.228, 14.968], [2.466, 10.098, 18.198], [5.787, 7.036, 15.928], [5.579, 7.549, 17.797], [9.509, 6.385, 16.355], [5.194, 2.138, 15.652], [7.611, 7.711, 19.394], [2.444, 6.539, 15.816]]}, "run_times": ["melt and quench of 2 cells with the learned potential PET-MAD, 64 runs (164 atoms): 2,065 to 4,685 s each on 4 vCPUs (AMD EPYC, Intel Xeon).", "r²SCAN relaxation, 128 runs (164 atoms): 97 to 764 s each on 16 vCPUs (AMD EPYC, Intel Xeon).", "HSE06 single point, 4 runs (164 atoms): 404 to 773 s each on 16 vCPUs (AMD EPYC, Intel Xeon)."]}